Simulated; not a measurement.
{"formula": "LiClO4", "space_group": "Pnma", "property": "elastic stiffness", "method": {"name": "r²SCAN, from the stresses under strains of about 1% with the atoms relaxed, at 0 K", "program": "dft", "known_error": "In our tests of r²SCAN on semiconductors and insulators without moments, the bulk modulus was typically 6% from the measured one (167 crystals), and the shear modulus 4%, mostly too high (57)."}, "notes": ["The constants are the independent ones, in Voigt's notation, with x along a and y in the plane of a and b.", "The first three moduli are a polycrystal's, as Hill's means of Reuss's and Voigt's bounds, and they give the sound speeds and the Debye temperature. The hydrostatic bulk modulus is a single crystal's, in the limit of zero pressure. The minimum conductivity is Cahill's estimate of what vibrations alone would carry in the same solid fully disordered, at high temperature, and isn't the crystal's.", "An elastically stable crystal can still have unstable vibrations.", "The remaining notes are on the crystal's structure and ground state.", "The gap in r²SCAN is typically 20 to 30% too narrow, by our tests."], "caution": "The crystal's structure or ground state is in some doubt; see the notes after the results.", "structure": {"cell": {"a": 8.653, "b": 6.776, "c": 4.826}, "sites": [["Li", "4a", 0, 0, 0], ["Cl", "4c", 0.1823, 0.25, 0.4642], ["O", "4c", 0.1301, 0.25, 0.7487], ["O", "4c", 0.3508, 0.25, 0.4545], ["O", "8d", 0.128, 0.0746, 0.3274]], "relaxed_in": "r²SCAN", "starting_structure": "a measured one from the Crystallography Open Database"}, "values": {"bulk_modulus_GPa": 30.1, "shear_modulus_GPa": 18.0, "young_modulus_GPa": 45.1, "poisson_ratio": 0.25, "elastically_stable": true, "elastic_constants_GPa": {"C11": 78.6, "C12": 15.1, "C13": 26.4, "C22": 44.4, "C23": 11.5, "C33": 55.2, "C44": 9.7, "C55": 25.9, "C66": 18.7}, "density_g_per_cm3": 2.5, "hydrostatic_bulk_modulus_GPa": 28.7, "bulk_modulus_bounds_GPa": [28.7, 31.6], "shear_modulus_bounds_GPa": [16.8, 19.2], "universal_anisotropy_index": 0.81, "bulk_over_shear_modulus": 1.67, "young_moduli_along_x_y_z_GPa": [63.8, 40.6, 45.3], "linear_compressibilities_along_x_y_z_per_TPa": [5.34, 17.6, 11.9], "longitudinal_sound_speed_km_per_s": 4.66, "transverse_sound_speed_km_per_s": 2.69, "mean_sound_speed_km_per_s": 2.98, "debye_temperature_K": 390, "minimum_lattice_thermal_conductivity_W_per_m_K": 1.1}, "measured": ["Measured: density 2.428 g/cm³ (orthorhombic).", "Measured: density 2.43 g/cm³ (orthorhombic, 293 K)."], "ground_state": {"method": "r²SCAN", "program": "dft", "energy_above_hull_meV_per_atom": 64, "magnetic_order": "none"}, "notes_on_the_results": {"notes": ["The remaining notes are on the crystal's structure and ground state.", "Learned potentials relaxed some other structures of this formula and put them higher, and DFT didn't calculate them, so one may still be lower."]}, "run_times": {"this_property": ["r²SCAN relaxation in a fixed cell for the elastic constants, 7 runs (24 atoms, 72 k-points): from 7 s (1 step) to 25 s (6 steps) on 16 vCPUs (AMD EPYC), summing to 1.8 min."]}}